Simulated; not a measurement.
{"formula": "Ti6FeTe2", "space_group": "P-62m", "property": "magnetocrystalline anisotropy and orbital moments", "method": {"name": "r²SCAN with spin–orbit coupling, in the projected form, by second variation, summed by tetrahedra", "program": "dft", "known_error": "On 20 ferromagnetic metals in our tests, given their measured structures and orders, it had the measured easy direction for 16 and the anisotropy constant within a factor of two for 10, but another order can reverse its sign. r²SCAN has no unique form for spins that can tilt. On 60 random magnets with small cells, in the DFT code but with smearing, older PAW data and coarser k-meshes, the spin–orbit part in its multicollinear form, which we trust less, differed from the projected form's by a median of 21%, and had the other sign for 6. In the projected form, second variation came within 10% of self-consistent runs for 56 of the 58 of those that had both."}, "notes": ["The anisotropy is for 0 K, and includes the dipolar energy. We haven't tested the orbital moments against measurements.", "An element's sites are numbered as they come in the structure.", "The remaining notes are on the crystal's structure and ground state.", "r²SCAN can give a metal moments that are too large, or that the real one lacks, and can choose the wrong order."], "structure": {"cell": {"a": 7.269, "c": 3.421}, "sites": [["Ti", "3f", 0.3958, 0, 0], ["Ti", "3g", 0.7594, 0, 0.5], ["Fe", "1a", 0, 0, 0], ["Te", "2d", "1/3", "2/3", 0.5]], "relaxed_in": "r²SCAN", "starting_structure": "a calculated one from the Alexandria database"}, "values": {"anisotropy_constant_MJ_per_m3": 0.077, "anisotropy_energy_meV_per_magnetic_atom": 0.076, "easy_axis": "c", "direction_is_clear_of_the_k_point_error": true, "orbital_moments_μB": {"spins along c": {"Ti2": -0.01, "Fe": 0.036}, "spins along a": {"Ti2": -0.011, "Fe": 0.033}}}, "ground_state": {"method": "r²SCAN", "program": "dft", "energy_above_hull_meV_per_atom": 51, "magnetic_order": "ferrimagnetic"}, "notes_on_the_results": {"notes": ["Spin–orbit coupling is added to the collinear state by second variation. In r²SCAN the spin moments within atomic spheres are Ti1 0.13, Ti2 −0.36, Fe 1.67 μB. The magnetic atoms are taken to be those of Fe.", "The easy axis is c. Spins at right angles to it, along a, cost 0.076 meV per magnetic atom more, so K = 0.077 MJ/m³, to within about 0.006 from the k-points and how they are summed.", "In meV per magnetic atom, the energy along a less that along c is made of +0.081 from spin–orbit coupling in second variation with smearing, +0.001 from removing the smearing and −0.006 from the dipolar fields between the atoms (without a sample's shape). Half the change in each element's spin–orbit energy is Ti +0.004, Fe +0.060, Te +0.017. That splits what two elements cause together equally between them, and would add up to the first part if second order were exact.", "Orbital moments are means over a site's atoms, projected on orthogonalised (Löwdin) atomic orbitals, in second variation, and positive where parallel to the atom's spin.", "The dipolar part is summed over the spin density of the run without spin–orbit coupling. It leaves out each atom's field on itself, taking an atom to be all the points that lie nearest to it. With touching spheres as the atoms, it would be −0.007 meV per magnetic atom, in place of −0.006.", "In its projected form, r²SCAN sees the spin density only along the direction that is being tested, so a tilt of the spins away from that direction has no exchange field.", "The finest k-mesh has 2,200 points. The directions' energies are summed on it by tetrahedra, which have no smearing but converge more slowly with the k-mesh. The density, the spin and orbital moments and the elements' shares have a Gaussian smearing of 0.1 eV. The PAW data and the cutoff, of 561 eV, are the defaults of the DFT code."]}, "run_times": {"this_property": ["r²SCAN single point (9 atoms, 275 k-points, spin-polarised): 30 s on 4 vCPUs (Intel Xeon).", "NumPy and SciPy, dipolar sum over the spin density: 6 s on 4 vCPUs (Intel Xeon).", "r²SCAN single point with force-theorem magnetic anisotropy, continued from the converged state (9 atoms, 275 k-points, 2,200-point k-mesh for the non-self-consistent bands, spin-polarised): 4.1 min on 4 vCPUs (Intel Xeon).", "Together these used 19 vCPU-minutes."]}}